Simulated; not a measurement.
{"formula": "CaMn2Sb2", "space_group": "P-3m1", "property": "infrared spectrum", "method": {"name": "r²SCAN+rVV10, from the harmonic vibrations at Γ and the Born charges, with those charges from Berry phases, and with the electronic permittivity in HSE06", "program": "dft", "known_error": "In our tests of r²SCAN on 200 measured infrared and Raman lines of 41 crystals, half of the frequencies were within 1.6% and nine in ten within 7%, soft ones worst, but no intensity was compared with a measurement; none of those tests was on a magnet."}, "notes": ["In our tests HSE06's electronic permittivity was 5% below the measured one in MnO, and 7 to 25% below PBEsol+U's in four oxides.", "By symmetry, the optical modes are 2A1g + 2Eg, seen in Raman spectra alone; and 2A2u + 2Eu, seen in infrared spectra alone.", "Only a few kinds of bond are examined in naming a mode's motion, so it may also stretch others.", "The lines are at their harmonic, transverse frequencies. Stability away from Γ wasn't calculated. Intensities are areas, averaged over directions and for a mole of the formula as it's written. A relative one has the largest as 100, and is null where symmetry forbids the line. Brackets give the direction of the field that is absorbed. Only the main shares of the kinetic energy are given.", "The values leave out spin–orbit coupling.", "The remaining notes are on the crystal's structure and ground state.", "A non-collinear magnetic order, of which none was calculated, may be lower.", "Without a U, the gap in r²SCAN+rVV10 of a compound with moments on an open d shell can be several times too narrow.", "With spin–orbit coupling a gap in r²SCAN+rVV10 is usually too narrow, so it needn't be nearer the real one than the gap without.", "r²SCAN+rVV10 can choose the wrong magnetic order, or give one to a crystal that really has none."], "caution": "Some of these results are doubtful; see the notes after them.", "structure": {"cell": {"a": 4.499, "c": 7.406}, "sites": [["Ca", "1a", 0, 0, 0], ["Mn", "2d", "1/3", "2/3", 0.3807], ["Sb", "2d", "1/3", "2/3", 0.7467]], "relaxed_in": "r²SCAN+rVV10", "starting_structure": "a calculated one from the Materials Project"}, "values": {"infrared_active_lines": 4, "strongest_line_cm-1": 188, "its_intensity_km_per_mol": 467, "total_intensity_km_per_mol": 980, "highest_polar_longitudinal_frequency_cm-1": 225, "lines": [{"frequency_cm-1": 71, "symmetry": "Eg", "relative_intensity": null, "raman_active": true, "kinetic_energy": "Sb 68%, Mn 32%"}, {"frequency_cm-1": 125, "symmetry": "A1g", "relative_intensity": null, "raman_active": true, "kinetic_energy": "Sb 78%, Mn 22%"}, {"frequency_cm-1": 146, "symmetry": "Eu (⊥ c)", "relative_intensity": 19, "raman_active": false, "kinetic_energy": "Ca 79%, Mn 21%"}, {"frequency_cm-1": 178, "symmetry": "A2u (∥ c)", "relative_intensity": 85, "raman_active": false, "kinetic_energy": "Ca 82%, Sb 17%"}, {"frequency_cm-1": 179, "symmetry": "Eg", "relative_intensity": null, "raman_active": true, "kinetic_energy": "Mn 68%, Sb 32%", "motion": "stretches Mn–Sb"}, {"frequency_cm-1": 180, "symmetry": "A1g", "relative_intensity": null, "raman_active": true, "kinetic_energy": "Mn 78%, Sb 22%", "motion": "stretches Mn–Sb"}, {"frequency_cm-1": 188, "symmetry": "Eu (⊥ c)", "relative_intensity": 100, "raman_active": false, "kinetic_energy": "Mn 51%, Sb 38%", "motion": "stretches Mn–Sb"}, {"frequency_cm-1": 211, "symmetry": "A2u (∥ c)", "relative_intensity": 7, "raman_active": false, "kinetic_energy": "Mn 72%, Sb 21%", "motion": "stretches Mn–Sb"}]}, "ground_state": {"method": "r²SCAN+rVV10", "program": "dft", "energy_above_hull_meV_per_atom": 0, "magnetic_order": "antiferromagnetic"}, "notes_on_the_results": {"notes": ["The second strongest line, at 178 cm⁻¹, is 85% as strong as the strongest, so a small error could make them change places.", "The Born charges, as means over directions and each element's atoms, are 2.59 for Ca, 1.22 for Mn and −2.52 for Sb. A line's dipole needn't follow from the mean Born charges, since their principal values run from 2.22 to 3.35 for Ca."]}, "run_times": {"this_property": ["r²SCAN+rVV10 finite-difference Γ-point phonons with their ground state (5 atoms, 240 k-points, spin-polarised): 65 s on 16 vCPUs (AMD EPYC).", "r²SCAN+rVV10 single point with Berry-phase polarisation (5 atoms, 405 k-points, spin-polarised): 16 s on 4 vCPUs (AMD EPYC).", "r²SCAN+rVV10 single point with Berry-phase polarisation, 5 runs (5 atoms, 405 k-points, spin-polarised): 9 to 13 s each on 16 vCPUs (AMD EPYC), summing to 58 s.", "HSE06 single point (5 atoms, 75 k-points, spin-polarised): 19 s on 16 vCPUs (AMD EPYC).", "HSE06 DFPT permittivity and Born charges with their ground state (5 atoms, 75 k-points, 600-point k-mesh for the field's response in a reduced basis, 1,152-point k-mesh for the sum of the electric susceptibility, 18-point k-mesh for the exact exchange in that response, spin-polarised): 9.5 min on 32 vCPUs (AMD EPYC).", "Together these used 5.7 vCPU-hours."]}}